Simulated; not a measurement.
{"formula": "Li4Ba", "space_group": "P6_3/mmc", "property": "surface energy and work function", "of": {"face": "(0 0 0 1)", "terminations": ["Li, with 3 Li at 0.60 Å beneath it as cut", "3 Li, with Li at 0.17 Å beneath it as cut"]}, "method": {"name": "r²SCAN on a slab", "program": "dft", "known_error": "In our r²SCAN tests, work functions were 0.2 eV too low on average and up to 0.7 (37 faces of 16 crystals), and five elements' mean surface energies within 21% of measurement; compounds' are untested."}, "notes": ["The surface stress is rough: in our test on one face of a metal, it went from 0.8 to 1.9 N/m with the mesh and the thickness.", "The cut breaks 17.5 Li–Ba (4.00 to 4.11 Å), 17.5 Li–Li (2.93 to 3.30 Å) and 2.9 Ba–Ba (4.62 Å) bonds per nm², for the two new faces together.", "The slab's two sides differ, so its energy and stress are their means, and any pair of numbers is in the order of the terminations.", "The slab is bare and stoichiometric. A learned potential (PET-OMat) chose its cut and starting positions, from which r²SCAN relaxed it, with its middle held. A reconstruction may have been missed, and no other thickness was tried."], "values": {"mean_surface_energy_J_per_m2": 0.46, "work_function_eV": [2.94, 2.9], "mean_tensile_surface_stress_averaged_over_directions_N_per_m": 0.1, "outer_atoms_move_out_from_slab_middle_A": [{"Li": 0.21}, {"Li": -0.03}]}, "structure": {"cell": {"a": 10.892, "c": 8.993}, "sites": [["Li", "2a", 0, 0, 0], ["Li", "4f", "1/3", "2/3", 0.0858], ["Li", "6h", 0.9008, 0.8016, 0.25], ["Li", "12k", 0.163, 0.326, 0.0664], ["Ba", "6h", 0.5277, 0.0554, 0.25]], "relaxed_in": "r²SCAN", "starting_structure": "a measured one from the Crystallography Open Database", "slab": {"atoms": 60, "thickness_A": 18.0, "surface_cell": {"a": 10.89, "b": 10.89, "gamma": 120.0}}}, "ground_state": {"method": "r²SCAN", "program": "dft", "energy_above_hull_meV_per_atom": 0, "magnetic_order": "none"}, "notes_on_the_results": {"notes": ["Another cut of this face gives 0.44 J/m², as the mean of its two sides."]}, "run_times": {"this_property": ["The learned potential PET-OMat, first guess at the structure, which DFT may not use (30 atoms): 16 s on 4 vCPUs (AMD EPYC).", "The learned potential PET-OMat, screening and relaxations of candidate slabs, 4 runs: from 30 s (at most 112 atoms, 1 face) to 3.6 min (at most 200 atoms, 4 faces) on 16 vCPUs, summing to 7.8 min.", "r²SCAN relaxation in a fixed cell, 7 runs (60 atoms, cell with vacuum): from 31 s (16 k-points, 5 steps) to 64 s (16 k-points, 4 steps) on 16 vCPUs, summing to 5.8 min.", "r²SCAN single point, 10 runs: from 14 s (30 atoms, 200 k-points) to 52 s (60 atoms, 25 k-points, cell with vacuum) on 16 vCPUs, summing to 6.1 min.", "Together these used 5.3 vCPU-hours.", "These runs were for 7 cuts of its faces together."]}}